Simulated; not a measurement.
{"formula": "Sr3Cr2O8", "space_group": "P1", "property": "effective masses", "method": {"name": "r²SCAN+U without spin–orbit coupling or phonons, as the bare bands' conductivity masses, averaged over each edge's carriers at 300 K", "program": "The DFT code and BoltzTraP2 26.3.1"}, "notes": ["A carrier's mass is the harmonic mean over directions.", "The distance to the next band is the least at one k-point, among the states within 0.1 eV of the edge.", "A density-of-states mass is that of one band with both spins which would hold as many carriers.", "The moments are held in their order, which a real crystal may have lost at 300 K. Another order, even of nearly the same energy, can halve or double a heavy mass.", "These masses can depend strongly on the U, and with the same U two codes differed by a quarter in one of our tests. Real carriers in such a crystal may hop as small polarons, which are left out.", "Coordinates of k are in the reciprocal axes of the conventional cell.", "The remaining notes are on the crystal's structure and ground state.", "r²SCAN+U can choose the wrong magnetic order, or give one to a crystal that really has none."], "caution": "Some of these results are doubtful; see the notes after them.", "structure": {"cell": {"a": 5.562, "b": 5.563, "c": 7.449, "alpha": 67.98, "beta": 68.14, "gamma": 59.99}, "sites": [["Sr", "1a", 0, 0, 0], ["Sr", "1a", 0.168, 0.2017, 0.3907], ["Sr", "1a", 0.7625, 0.7949, 0.6095], ["Cr", "1a", 0.3717, 0.4036, 0.7832], ["Cr", "1a", 0.5597, 0.5928, 0.217], ["O", "1a", 0.2244, 0.7652, 0.6968], ["O", "1a", 0.2008, 0.715, 0.3129], ["O", "1a", 0.2476, 0.3165, 0.0303], ["O", "1a", 0.2572, 0.2562, 0.6866], ["O", "1a", 0.5976, 0.6768, 0.9698], ["O", "1a", 0.693, 0.7402, 0.2971], ["O", "1a", 0.7315, 0.2824, 0.7018], ["O", "1a", 0.712, 0.2322, 0.3054]], "relaxed_in": "r²SCAN+U (U = 1 eV on Cr)", "starting_structure": "a calculated one from the Alexandria database"}, "values": {"electron_mass_mₑ": 7.5, "electron_masses_by_direction_mₑ": {"at 17° from [1−10]": 4.8, "at 15° from [11−1]": 9.0, "at 8° from [101]": 12}, "electron_density_of_states_mass_mₑ": 7.4, "effective_density_of_conduction_states_at_300_K_per_cm3": 5.1e+20, "conduction_bottom_at": "near k = (0.26, 0.33, 0.69)", "distance_to_the_next_conduction_band_of_its_spin_eV": 0.01, "distance_to_the_conduction_bottom_of_the_other_spin_eV": 0.89, "hole_mass_mₑ": 5.2, "hole_masses_by_direction_mₑ": {"at 17° from the normal to the ac plane": 3.0, "at 2° from a": 5.9, "at 4° from the normal to the ab plane": 15}, "hole_density_of_states_mass_mₑ": 4.1, "effective_density_of_valence_states_at_300_K_per_cm3": 2.1e+20, "valence_top_at": "zone-boundary point k = (0.5, 0, 0)", "distance_to_the_next_valence_band_of_its_spin_eV": 0.13, "distance_to_the_valence_top_of_the_other_spin_eV": 2.31}, "ground_state": {"method": "r²SCAN+U", "program": "dft", "energy_above_hull_meV_per_atom": 0, "magnetic_order": "ferromagnetic"}, "notes_on_the_results": {"notes": ["The gap of these bands, 0.49 eV, is well under HSE06's, 2.27, but HSE06 can overstate the gaps of such compounds, so either may be the nearer.", "The real crystal may be a metal, without these band edges.", "The remaining notes are on the crystal's structure and ground state.", "In our tests on oxides of tetravalent or pentavalent Cr, so narrow a gap in r²SCAN with a U was typically a quarter of HSE06's. So it may be several times too narrow, though the only one that we could set against measurement was too wide."], "on_the_method": {"known_error": "We have no test on magnets or on bands as narrow as its electrons' and holes', whose masses depend strongly on the functional and the U, and whose real carriers often hop as small polarons."}}, "run_times": {"this_property": ["r²SCAN+U single point with band energies, 6 runs (13 atoms, 252 k-points, spin-polarised): from 24 s (bands at 1 k-point) to 74 s (bands at 320 k-points) on 16 vCPUs (AMD EPYC), summing to 4.8 min.", "BoltzTraP2, band interpolation and Boltzmann transport (13 atoms, 4 bands, 463 irreducible k-points): 7 s on 4 vCPUs (Intel Xeon).", "Together these used 78 vCPU-minutes."]}}